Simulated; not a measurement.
{"formula": "BN", "space_group": "P6_3/mmc", "property": "barrier to an ion's migration", "of": {"ion": "N", "charge": -3, "mechanism": "vacancy", "path": "the easiest"}, "method": {"name": "r²SCAN+rVV10 in a supercell, on paths from nudged elastic bands in the learned potential PET-OMat", "program": "The DFT code, with UPET 0.3.1 and ASE 3.30 for the paths", "known_error": "Ions with a charge of over 2, whose supercells err more, weren't tested against measurements, but plain r²SCAN missed 15 measured barriers of other vacancies by 0.12 eV on average."}, "notes": ["Within one search, any second potential only recalculates the energies, with no atom moved, and its figures aren't given here.", "The remaining notes are on the crystal's structure and ground state.", "The gap in r²SCAN+rVV10 is typically 20 to 30% too narrow, by our tests."], "structure": {"cell": {"a": 2.501, "c": 6.525}, "sites": [["B", "2c", "1/3", "2/3", 0.25], ["N", "2d", "1/3", "2/3", 0.75]], "relaxed_in": "r²SCAN+rVV10", "starting_structure": "a measured one from the Crystallography Open Database"}, "values": {"barrier_eV": null}, "ground_state": {"method": "r²SCAN+rVV10", "program": "dft", "energy_above_hull_meV_per_atom": 0, "magnetic_order": "none"}, "notes_on_the_results": {"notes": ["No barrier is given, since with the charge of N as a simple ion, the vacancy's supercell has an empty level that is no higher than the top of the crystal's valence band, so the vacancy wouldn't keep that charge in r²SCAN+rVV10.", "The search ran in the learned potential PET-OMat, in a supercell of 48 atoms that repeats every 8.2 Å, with the crystal's lattice held. The vacancy is made by removing N³⁻, against a uniform background charge. N has covalent bonds here, so a real vacancy may take a lower charge.", "Energies are counted from the vacancy's lowest form, and the potential's values, in the same supercell, are in brackets. Those come from structures that the potential relaxed and DFT didn't. The hop calculated in r²SCAN+rVV10 is one of 2.50 Å along a, with its saddle at 3.21 eV (4.60).", "DFT's steps broke off before they had settled the saddle at 3.21 eV, so that energy is only the last step's, and is no result. The potential's own energies, on structures that it relaxed and DFT didn't, give 4.60 eV in this supercell. Taken as they stand, DFT's give a path in the ab plane at 3.21 eV. That figure comes from a run that broke down, so it is no result."]}, "run_times": {"this_property": ["The learned potential PET-MAD, relaxations and nudged elastic bands for a vacancy's hops (47 atoms, at least 3 paths, minima and saddles relaxed again with 287 atoms): 10 min on 16 vCPUs (Intel Xeon).", "The learned potential PET-OMat, relaxations and nudged elastic bands for a vacancy's hops (47 atoms, at least 3 paths, minima and saddles relaxed again with 287 atoms): 11 min on 16 vCPUs (AMD EPYC).", "The learned potential PET-OMat, finite-difference Hessian to precondition DFT's steps, 2 runs (47 atoms): 20 to 22 s each on 4 vCPUs (AMD EPYC).", "r²SCAN+rVV10 single point, 13 runs (47 atoms, 1 k-point, charged cell): 45 to 83 s each on 4 vCPUs (Intel Xeon), summing to 14 min.", "Together these used 6.6 vCPU-hours."]}}